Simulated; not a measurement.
{"formula": "ScCo4In", "space_group": "F-43m", "property": "relaxed structure and formation energy", "method": {"name": "r²SCAN", "program": "dft", "known_error": "On magnetic metals in our tests, it missed measured formation enthalpies by 0.08 eV per atom and volumes by 2% on average. Its competing phases and elements may have used any of our builds. Put on one zero, their energies agreed within 0.13 meV per atom in nine of ten, but about one magnetic run in fifty ended in another state."}, "notes": ["A learned potential took the relaxation's first steps, and DFT finished it. No distortion of lower symmetry was looked for, except any that an order of spins or orbitals brings, so the crystal may be unstable against one.", "The hull is built from a list of measured and predicted phases of these elements, in the same method. Most of those were relaxed by a learned potential and then loosely by DFT, which in a few left the potential's cell as it was.", "In our tests the cohesive energies of 22 transition metals missed by 0.4 eV per atom on average, and a compound carries its elements' errors in proportion.", "The states at the Fermi level are averaged over about 0.1 eV.", "The formation energy is relative to hcp Sc (ferromagnetic in r²SCAN, unlike the real metal; the moments lower that metal by about 40 meV per Sc atom), ferromagnetic fcc Co (lower in r²SCAN than its usual form) and tetragonal In.", "Our list of phases has no other structure of this formula, so none was compared.", "r²SCAN puts the magnetic metals Cr, Fe and Co too low in energy beside many of their compounds, so one that has been made can seem unstable, most of all where that element is among its competing phases. In our tests, the formation energies of CoSb, Co₂P, Zr₂Co, HfCo₂, FeGe, FeSi and Cr₃Si lay about 0.1 to 0.2 eV per atom above measured ones, but those of Pt's alloys with Cr or Fe (CrPt₃, FePt, FePt₃ and Fe₃Pt) lay about as far below.", "r²SCAN can give a metal moments that are too large, or that the real one lacks, and can choose the wrong order."], "values": {"formation_energy_eV_per_atom": -0.182, "energy_above_hull_meV_per_atom": 7, "cohesive_energy_eV_per_atom": 4.4, "band_gap_eV": 0.0, "states_at_fermi_level_per_eV_per_atom": 1.07, "unenhanced_sommerfeld_coefficient_mJ_per_K2_per_mol_of_atoms": 2.52, "density_g_per_cm3": 7.9, "volume_Å3_per_atom": 13.86, "magnetic_order": "ferromagnetic", "kind_of_order_is_decided_in_this_method": true, "net_moment_μB_per_formula_unit": 6.45, "dimensions_of_bonding": 3, "is_polar": false, "nearest_neighbours_Å": {"Co–Co": 2.43, "Co–In": 2.87, "Sc–Co": 2.87}, "neighbours": {"Sc": "12 Co at 2.87 Å and 4 In at 3.00 Å", "Co": "6 Co (3 at 2.43 and 3 at 2.47 Å), 3 Sc at 2.87 Å and 3 In at 2.87 Å [icosahedron]", "In": "12 Co at 2.87 Å and 4 Sc at 3.00 Å"}, "lowest_mixture_of_other_formulas": [{"formula": "Co", "share_of_atoms": 0.597}, {"formula": "Sc11Co4In9", "space_group": "Cmmm", "share_of_atoms": 0.21, "formation_energy_eV_per_atom": -0.494, "structure_is_from": "Alexandria"}, {"formula": "Sc4Co2In5", "space_group": "P2/m", "share_of_atoms": 0.193, "formation_energy_eV_per_atom": -0.44, "structure_is_from": "OQMD"}], "energy_above_that_mixture_meV_per_atom": 7}, "structure": {"cell": {"a": 6.929}, "sites": [["Sc", "4a", 0, 0, 0], ["Co", "16e", 0.6258, 0.6258, 0.6258], ["In", "4c", 0.25, 0.25, 0.25]], "relaxed_in": "r²SCAN", "before_relaxation": {"source": "a calculated one from the Alexandria database", "space_group": "F-43m", "cell": {"a": 6.901}, "sites": [["Sc", "4a", 0, 0, 0], ["Co", "16e", 0.6249, 0.6249, 0.6249], ["In", "4c", 0.25, 0.25, 0.25]]}}, "notes_on_the_results": {"notes": ["The relaxed crystal is itself among the listed phases, one built by analogy with a form of ScNi₄In."]}, "run_times": {"relaxation_and_ground_state": ["The learned potential PET-OMat, first guess at the structure, which DFT may not use (6 atoms): 9 s on 4 vCPUs (AMD EPYC).", "r²SCAN single point, 10 runs: from 7 s (6 atoms, 5×5×5 k-mesh, spin-polarised) to 51 s (12 atoms, 256 k-points, spin-polarised, light settings) on 4 vCPUs (AMD EPYC), summing to 3.5 min.", "r²SCAN single point (12 atoms, 500 k-points, spin-polarised): 13 s on 16 vCPUs (AMD EPYC).", "r²SCAN relaxation (6 atoms, 8×8×8 k-mesh, spin-polarised, 5 steps): 17 s on 4 vCPUs (AMD EPYC).", "r²SCAN relaxation, 3 runs (spin-polarised): from 17 s (6 atoms, 8×8×8 k-mesh, 4 steps) to 19 s (6 atoms, 432 k-points, 6 steps) on 16 vCPUs (AMD EPYC), summing to 54 s.", "r²SCAN single point (6 atoms, 8×8×8 k-mesh, spin-polarised, light settings): 21 s on 4 vCPUs (AMD EPYC).", "r²SCAN single point with band energies (6 atoms, 1,024 k-points, bands at 108 k-points, spin-polarised): 31 s on 4 vCPUs (AMD EPYC).", "Together these used 37 vCPU-minutes."]}}